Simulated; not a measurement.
{"formula": "Rb4CdU3O12", "space_group": "Im-3m", "property": "Bader charges", "method": {"name": "r²SCAN, with Bader's analysis of the density", "program": "our DFT code", "known_error": "In our tests on over 100 crystals, our DFT code's and VASP's mean charges of an element differed by 0.01 e in the median, and by about 0.3 e at most, in perchlorates, where our DFT code's match a calculation with all the electrons."}, "notes": ["Sites are numbered by element in the order of the structure's list, and are given only where an element's atoms differ by 0.05 e or more.", "A Bader charge is not an oxidation state: in a salt it's usually smaller, and in an alloy it also counts how the atoms share the space.", "Our own script averages the atoms' charges, and gives any maximum of the density on a bond between two like atoms of a non-metal or metalloid to those atoms.", "The values leave out spin–orbit coupling.", "The remaining notes are on the crystal's structure and ground state.", "Where empty 5f levels set the gap, that in r²SCAN can be far narrower than a hybrid functional's, and we haven't tested it against measurement.", "With spin–orbit coupling a gap in r²SCAN is usually too narrow, so it needn't be nearer the real one than the gap without."], "structure": {"cell": {"a": 8.643}, "sites": [["Rb", "8c", 0.25, 0.25, 0.25], ["Cd", "2a", 0, 0, 0], ["U", "6b", 0, 0.5, 0.5], ["O", "12d", 0.25, 0, 0.5], ["O", "12e", 0.2736, 0, 0]], "relaxed_in": "r²SCAN", "starting_structure": "a calculated one from the Alexandria database"}, "values": {"mean_charges_e": {"Rb": 0.85, "Cd": 1.38, "U": 2.97, "O": -1.14}, "charges_of_unlike_sites_e": {"O1": -1.18, "O2": -1.11}, "mean_basin_volumes_Å3": {"Rb": 22.4, "Cd": 15.3, "U": 14.1, "O": 14.6}}, "ground_state": {"method": "r²SCAN", "program": "our DFT code", "energy_above_hull_meV_per_atom": 0, "magnetic_order": "none"}, "run_times": {"this_property": ["Our DFT code, r²SCAN single point with Bader charges (20 atoms, 5×5×5 k-mesh): 47 s on 4 vCPUs (Intel Xeon)."]}}